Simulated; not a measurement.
{"material": "amorphous B₄₀H₃₁N₂₉ at 2.009 g/cm³", "nominal_atomic_percent": {"B": 40.0, "H": 31.0, "N": 29.0}, "how_its_cells_were_made": "Learned potentials (NEPs) cooled 6 melts of about 128 atoms (starting temperature 3300 to 3800 K) at 7.2 to 120 K/ps, at the stated density. Of several coolings of each, the amorphous one of lowest energy was annealed by the learned potential PET-MAD. The amorphous ones were 6 from NEP89. VASP, in r²SCAN+rVV10 without spin, then relaxed each glass's atoms at 0 K. Springs hindered gas molecules from forming while it was hot. The density is an input. So fast a quench leaves far more dangling bonds than a real film has, and the composition may really crystallise or unmix.", "cell": "Number 6 of 6. One cell's values scatter about the glass's.", "atoms_in_the_cell": {"B": 51, "H": 40, "N": 37}, "structure": {"method": "A learned potential's quench, last relaxed in r²SCAN+rVV10 by our DFT code.", "cubic_cell_side_angstrom": 9.717, "positions_angstrom": {"B": [[8.97, 5.38, 6.81], [1.17, 8.86, 1.34], [2.39, 9.65, 8.41], [4.57, 9.34, 0.06], [8.82, 8.21, 6.62], [6.49, 6.77, 6.96], [0.43, 0.88, 9.49], [6.76, 3.37, 4.6], [7.36, 5.39, 7.59], [7.01, 3.7, 9.34], [5.45, 0.95, 3.73], [5.17, 9.6, 2.5], [2.09, 9.51, 3.56], [4.08, 6.8, 9.13], [8.72, 2.53, 0.93], [4.62, 3.6, 3.3], [2.2, 3.37, 8.7], [8.7, 7.78, 8.29], [6.41, 2.84, 7.08], [7.01, 7.95, 3.23], [5.38, 9.43, 5.02], [2.87, 3.06, 1.42], [5.96, 5.64, 3.23], [4.37, 1.16, 7.74], [4.98, 1.66, 1.91], [4.72, 4.09, 5.66], [2.54, 2.65, 7.07], [3.68, 6.18, 6.72], [3.14, 5.45, 4.35], [3.23, 7.82, 4.91], [0.06, 6.88, 7.26], [7.54, 5.86, 5.92], [5.4, 5.16, 0.75], [2.77, 4.25, 7.22], [8.55, 2.26, 5.78], [7.25, 6.88, 8.54], [7.27, 8.25, 7.43], [9.35, 7.85, 1.73], [5.12, 4.77, 8.12], [9.01, 6.76, 5.68], [9.01, 3.24, 3.44], [6.96, 3.7, 2.08], [0.51, 0.73, 6.98], [8.46, 2.04, 8.18], [8.79, 6.01, 8.45], [2.78, 0.35, 5.95], [7.41, 7.61, 5.8], [0.95, 1.52, 4.66], [0.99, 1.51, 2.12], [1.95, 7.13, 2.88], [5.14, 7.47, 1.51]], "H": [[4.09, 5.88, 2.18], [9.57, 4.38, 6.55], [5.43, 6.08, 4.2], [4.17, 2.01, 5.87], [2.1, 3.95, 1.66], [2.84, 7.77, 7.7], [9.65, 6.69, 4.67], [1.13, 3.8, 8.98], [9.29, 9.21, 6.18], [2.09, 5.06, 2.56], [9.44, 8.92, 1.07], [0.77, 8.69, 9.04], [7.67, 6.3, 2.1], [8.63, 7.14, 1.1], [2.13, 2.05, 1.77], [7.26, 9.28, 4.73], [6.7, 9.25, 7.65], [7.13, 5.18, 5.08], [5.79, 0.35, 5.94], [5.76, 9.51, 9.6], [3.27, 0.38, 1.67], [9.25, 5.48, 9.41], [9.02, 8.39, 3.83], [9.44, 4.39, 3.56], [6.06, 1.49, 8.71], [1.52, 2.31, 7.58], [5.35, 6.79, 6.7], [1.35, 3.03, 3.43], [1.22, 6.95, 7.36], [8.97, 8.51, 9.15], [6.61, 1.22, 3.89], [6.7, 6.97, 9.59], [8.46, 9.52, 2.8], [1.94, 5.08, 7.34], [2.23, 3.58, 6.19], [6.01, 1.81, 1.31], [3.99, 2.59, 9.4], [4.22, 8.58, 6.57], [4.68, 1.74, 4.16], [7.99, 6.07, 3.68]], "N": [[6.14, 4.0, 3.32], [8.24, 3.13, 2.12], [8.09, 2.9, 4.6], [3.06, 2.91, 9.67], [4.25, 0.37, 1.41], [6.45, 4.22, 0.83], [1.44, 0.14, 2.36], [3.78, 0.15, 8.59], [6.46, 4.16, 8.04], [3.93, 4.22, 4.46], [0.13, 1.55, 5.8], [2.13, 0.71, 4.65], [5.1, 5.98, 1.96], [3.28, 6.48, 5.38], [1.8, 0.03, 7.09], [1.1, 7.47, 1.79], [0.12, 1.63, 0.94], [3.44, 6.98, 7.86], [5.91, 8.38, 2.29], [3.52, 1.63, 6.56], [2.57, 8.15, 3.71], [3.92, 8.92, 5.65], [5.86, 3.29, 5.74], [9.57, 1.14, 8.23], [8.02, 2.71, 9.39], [2.37, 5.79, 3.2], [0.62, 2.32, 3.42], [6.69, 8.43, 4.7], [1.37, 9.37, 9.54], [7.27, 6.4, 3.04], [5.53, 1.89, 7.95], [8.5, 8.51, 2.95], [4.7, 5.47, 9.28], [4.13, 2.91, 2.18], [4.2, 4.76, 6.92], [4.34, 7.82, 0.39], [7.78, 2.27, 6.97]]}}, "density": {"method": "It's an input.", "g_per_cm3": 2.01}, "pressure": {"method": "The static pressure at that density, in r²SCAN+rVV10 by our DFT code.", "known_error": "It was within 1.5 GPa of VASP's in 19 films. It depends on the quench, and isn't a prediction of a deposited film's stress.", "gpa": 5.1}, "thermal_conductivity": {"method": "Calculated by the harmonic theory of Allen and Feldman, in r²SCAN+rVV10 without spin, by our plane-wave PAW DFT code. That relaxed the cell's atoms again at its volume, to 0.003 eV/Å, and found its force constants by perturbation theory, at 500 eV and the k-point (¼, ¼, ¼). They were interpolated to 4×4×4 wavevectors, with the long-ranged forces of the Born charges. A mode's diffusivity sums its couplings to the others by the heat flux, and we gave that sum's delta function a Gaussian's standard deviation of 2.3 meV, which is four spacings of the lower half of the modes. The modes have Bose–Einstein statistics, and the structure is frozen at every temperature. Anharmonicity, the long free paths of sound waves, any electrons' heat and a film's interfaces are left out.", "known_error": "It failed its check, and can read far too low. For 17 films of silicon nitride, silicon and carbon at room temperature, it gave a median 0.7 of the measured value, and 0.4 to 1.0 for eight in ten. It told them apart no better than one constant does. Hydrogenated silicon came out at a third of the measured value, and a bulk diamond-like carbon at under a tenth. Three carbon films read 0.8 to 1.5 at room temperature, and 0.4 to 0.9 at 100 K.", "cautions": ["Some of these results are doubtful; see the notes after them."], "at_300_k_w_per_m_k": 1.27, "along_x_y_and_z_at_300_k_w_per_m_k": [1.05, 1.05, 1.7], "by_temperature_w_per_m_k": {"100 K": 0.37, "150 K": 0.622, "200 K": 0.865, "250 K": 1.08, "300 K": 1.27, "400 K": 1.55, "500 K": 1.75, "600 K": 1.89}, "notes_on_the_results": {"cautions": ["In this cell, halving or doubling the Gaussian changes the value at 100 K by 13%."]}}, "dielectric_response": {"method": "Perturbation theory in r²SCAN+rVV10 by our DFT code, on a shifted 2×2×2 mesh, with the ions' part from the harmonic modes at Γ. One soft mode can dominate that part in a cell.", "known_error": "These weren't checked against measurements, and defect levels in a quenched cell's gap can inflate them. In 16 cells the electronic constant was a median 7% above that of a method in VASP, and the static one 11%.", "electronic_dielectric_constant": 3.92, "static_dielectric_constant": 5.73, "mean_born_charges_e": {"B": 1.41, "H": -0.04, "N": -1.91}}, "run_times": ["r²SCAN+rVV10 relaxation, perturbation theory with a field and Allen–Feldman sums in our DFT code (128 atoms): 576 s on 16 vCPUs (AMD EPYC)."]}